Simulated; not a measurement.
{"formula": "SrCuMg30O32", "space_group": "P4/mmm", "property": "magnetic ground state among collinear orders", "method": {"name": "r²SCAN+U (U = 3 eV on Cu)", "program": "dft", "known_error": "It can choose the wrong order, or give one to a crystal that really has none, and on three antiferromagnets of divalent Cu in our tests, r²SCAN with a U made the strongest coupling 1.3 to 1.9 times the measured one. Its competing phases and elements may have used any of our builds. Put on one zero, their energies agreed within 0.13 meV per atom in nine of ten, but about one magnetic run in fifty ended in another state."}, "notes": ["The moments are spins alone, and a site's is that within a sphere whose radius is about 0.4 of its atom's shortest bond.", "A label such as O1 counts that element's sites, in the structure's order.", "In our tests on ten oxides and oxychlorides of divalent Cu, the gap in r²SCAN with a U missed measured ones by 0.4 eV on average, and was from 1.0 too narrow to 0.4 too wide."], "caution": "Some of these results are doubtful; see the notes after them.", "values": {"magnetic_order": "antiferromagnetic", "kind_of_order_is_decided_in_this_method": true, "net_moment_μB_per_formula_unit": 0.0, "site_moments_μB": {"Cu": [0.7, -0.7], "O1": [0.07, -0.07], "O5": [0.03, -0.03]}, "list_of_orders": [{"order": "the ground state's order (spins opposed in all of the Cu–Cu pairs at 8.45 Å and half at 8.52 Å)", "energy_meV_per_magnetic_atom": -2.7}, {"order": "spins opposed in all of the Cu–Cu pairs at 8.45 Å and all at 8.52 Å", "energy_meV_per_magnetic_atom": -2.7}, {"order": "spins opposed in all of the Cu–Cu pairs at 8.45 Å and none at 8.52 Å", "energy_meV_per_magnetic_atom": -2.7}, {"order": "parallel spins", "energy_meV_per_magnetic_atom": 0}]}, "structure": {"cell": {"a": 8.52, "c": 8.446}, "sites": [["Sr", "1a", 0, 0, 0], ["Cu", "1b", 0, 0, 0.5], ["Mg", "1c", 0.5, 0.5, 0], ["Mg", "1d", 0.5, 0.5, 0.5], ["Mg", "2e", 0, 0.5, 0.5], ["Mg", "2f", 0, 0.5, 0], ["Mg", "4j", 0.2552, 0.2552, 0], ["Mg", "4k", 0.2498, 0.2498, 0.5], ["Mg", "8s", 0.2565, 0, 0.256], ["Mg", "8t", 0.2507, 0.5, 0.2508], ["O", "2g", 0, 0, 0.2741], ["O", "2h", 0.5, 0.5, 0.2506], ["O", "4i", 0, 0.5, 0.2525], ["O", "4l", 0.2698, 0, 0], ["O", "4m", 0.2601, 0, 0.5], ["O", "4n", 0.2538, 0.5, 0], ["O", "4o", 0.2517, 0.5, 0.5], ["O", "8r", 0.2494, 0.2494, 0.2498]], "relaxed_in": "r²SCAN+U (U = 3 eV on Cu)", "starting_structure": "a calculated one from the Materials Project"}, "ground_state": {"method": "r²SCAN+U", "program": "dft", "energy_above_hull_meV_per_atom": 47}, "notes_on_the_results": {"notes": ["By their coarse meshes of k-points, the list's energies can be several meV off.", "Spins are opposed in all of the Cu–Cu pairs at 8.45 Å and in half at 8.52 Å. The spins form alternating (101) layers, 6.0 Å apart. With its spins parallel, the net moment is 1.00 μB per formula unit, which counts the spin outside the spheres too.", "This is the lowest state found from seven collinear starts. The list's distances and energies, per Cu, are from rougher runs with fewer k-points, on the structure relaxed from parallel spins. With the full k-points, and relaxed only where that promised a gain, this state lies 2.7 meV per Cu below parallel spins. Relaxing this order promised next to no gain, so its structure is the one to which the parallel start relaxed. The list leaves out further states, from 0.0 up.", "The electrons with a U may settle in several states, and this is the lowest that a search found in this cell."]}}